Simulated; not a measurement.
{"formula": "LuY3O6", "space_group": "C2", "property": "point defect", "of": {"defect": "F on O's site", "site": ["O", "4c", 0.0981, 0.4119, 0.4879]}, "method": {"name": "HSE06 supercell at one k-point, with the atoms held where r²SCAN left them after a search in PBEsol, and corrected for its size", "program": "VASP 6.6.1, with our DFT code for the band gap and the permittivities, and pydefect 0.10.1 for the correction"}, "notes": ["Only the nearest neighbours are listed, so longer bonds may be left out.", "The remaining notes are on the crystal's structure and ground state.", "The gap in r²SCAN is typically 20 to 30% too narrow, by our tests."], "caution": "Some of these results are doubtful; see the notes after them.", "values": {"host_band_gap_eV": 5.59, "stable_charges": null, "transition_levels": [{"charges": "+1/-1", "above_valence_band_eV": null, "below_conduction_band_eV": null}]}, "structure": {"cell": {"a": 14.913, "b": 10.548, "c": 10.543, "beta": 134.99}, "sites": [["Lu", "2a", 0, 0, 0], ["Lu", "2a", 0, 0.498, 0], ["Lu", "4c", 0.249, 0.2819, 0.2166], ["Y", "2b", 0, 0.0636, 0.5], ["Y", "2b", 0, 0.5656, 0.5], ["Y", "4c", 0.0009, 0.2808, 0.2478], ["Y", "4c", 0.0005, 0.7827, 0.7504], ["Y", "4c", 0.2174, 0.5319, 0.4671], ["Y", "4c", 0.2187, 0.0319, 0.969], ["Y", "4c", 0.249, 0.7819, 0.2809], ["O", "4c", 0.0959, 0.6501, 0.2038], ["O", "4c", 0.0981, 0.4119, 0.4879], ["O", "4c", 0.0995, 0.1517, 0.995], ["O", "4c", 0.1017, 0.9104, 0.7087], ["O", "4c", 0.128, 0.9249, 0.2778], ["O", "4c", 0.1285, 0.423, 0.9793], ["O", "4c", 0.1301, 0.1409, 0.4787], ["O", "4c", 0.1305, 0.6427, 0.7814], ["O", "4c", 0.1395, 0.8818, 0.0202], ["O", "4c", 0.1409, 0.1842, 0.7626], ["O", "4c", 0.1417, 0.3798, 0.2587], ["O", "4c", 0.1432, 0.6863, 0.5239]], "relaxed_in": "r²SCAN", "starting_structure": "a guess, made by putting other elements into another crystal's structure, and relaxing or resizing it with learned potentials"}, "ground_state": {"method": "r²SCAN", "program": "our DFT code", "energy_above_hull_meV_per_atom": 2, "magnetic_order": "none"}, "notes_on_the_results": {"notes": ["Charges from +1 to −1 were calculated, in a supercell of 80 atoms whose images lie 10.5 Å apart. There, at one mean-value k-point, away from Γ, VASP relaxed 13 defect structures with PBEsol, and then, with r²SCAN, the best at each charge that the defect held. A relaxation stops, often at its first step in the second functional, once it is predicted to gain under 4 meV more in the first or 8 meV in the second, and that gain is counted. One that runs out of steps may have up to 50 meV left. The size correction (after Kumagai and Oba) uses a static permittivity of 12.7 to 12.9 by axis. Of three sites it is on the one that is lowest at a charge of +1, by 0.00 and 0.01 eV in PBEsol. Its other charges were started only there, and on another site its levels may differ. Of the twelve sites that O has, only three were calculated.", "VASP then ran HSE06 on two of the defect's structures and on the perfect cell, with the atoms held. Those are the states that were stable in r²SCAN or might become so, and the hybrid hasn't tested any other charge. The valence-band top is the perfect cell's highest level, moved by r²SCAN's step from its k-point to the true top, and the gap of 5.6 eV is HSE06's by our DFT code.", "The study in r²SCAN has these doubts. At a charge of −1, but for the move of the conduction-band bottom to HSE06's, electrons are bound hardly more deeply than in the perfect crystal, if at all, and may lie on the host. So that charge isn't counted. Whether a charge more negative than 0 is stable isn't known, since that turns on an energy that this method can't give. The hybrid ran only on its structures, so a level beside a charge of −1 isn't settled here either.", "As the Fermi level rises through the gap, the defect's charge seems to go from +1 to −1. (+1/−1) isn't settled: at a charge of 0, the search for a trapped electron found only one that has at most a quarter of its orbital on any one atom, and whose depth this method can't give. Such a carrier can still be a small polaron that one atom shares with its neighbours. By r²SCAN or r²SCAN+rVV10, with the self-interaction taken out, most that we examined had over two thirds of their orbital on seven atoms. Whatever that state's energy, the charges +1 and −1 cross 5.29 eV above the valence-band top and 0.30 eV below the conduction-band bottom, so the donor level is at least that deep. The charge of −1 may not be stable at all, since the state at a charge of 0 may lie lower.", "Counting from the valence-band top, the study from r²SCAN's energies, in the same gap, has (+1/−1) unsettled at 5.25 eV. Not all of that study's levels are settled.", "At a charge of +1, it has 4 Y at 2.34 to 2.45 Å, where O had 4 Y at 2.25 to 2.32 Å. At a charge of −1, it has 4 Y at 2.26 to 2.48 Å and 1 O at 2.74 Å, where O had 4 Y at 2.25 to 2.32 Å and 1 O at 2.93 Å, and lies 0.3 Å off the site.", "HSE06 often makes so wide a gap too narrow, by a few tenths of an eV or, in the widest, by over 2 eV, so levels may lie further from one edge or both than is given, and one just inside the true gap may be missed."], "on_the_method": {"known_error": "Twenty donors' levels were 0.13 eV from measured ones on average, but the eight deeper than 0.1 eV were 0.3 off and the worst 1.2."}}, "run_times": {"this_property": ["Our DFT code, r²SCAN single point (40 atoms, 24 k-points): 16 s on 16 vCPUs (AMD EPYC).", "Our DFT code, HSE06 single point with band energies (40 atoms, 2×2×2 k-mesh, bands at 2 k-points): 5.1 min on 16 vCPUs (AMD EPYC).", "Our DFT code, r²SCAN single point with band energies (40 atoms, 32 k-points, bands at 4 k-points): 25 s on 16 vCPUs (AMD EPYC).", "Our DFT code, r²SCAN DFPT Γ-point phonons, permittivity and Born charges with their ground state (40 atoms, 24 k-points, further k-points of its own for the field's response): 5.0 min on 16 vCPUs (AMD EPYC).", "pydefect, finite-size charge corrections, 20 runs: 2 to 4 s each on 4 vCPUs, summing to 48 s.", "Its runs, timed or not, include those on the perfect crystal, and the semilocal search for the defect's structures."]}}